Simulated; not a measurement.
{"formula": "Mn2GeO4", "space_group": "Imma", "property": "band gap", "method": {"name": "HSE06, without phonons or spin–orbit coupling", "program": "dft", "known_error": "In our tests on eight chalcogenides of divalent manganese, HSE06 missed the measured gap by 0.3 eV on average, and was about 1 eV too narrow in the one oxide."}, "notes": ["The least direct gap is taken within one spin.", "The remaining notes are on the crystal's structure and ground state.", "The measured crystal that matches it was made under high pressure, and may be only metastable at normal pressure.", "r²SCAN+U can choose the wrong magnetic order, or give one to a crystal that really has none."], "caution": "The crystal's structure or ground state is in some doubt; see the notes after the results.", "values": {"band_gap_eV": 1.95, "gap_type": "between opposite spins", "valence_top_at": "Γ", "conduction_bottom_at": "Γ", "least_direct_gap_eV": 1.96, "least_direct_gap_at": "Γ", "sizes_of_the_largest_moments_within_atomic_spheres_μB": {"Mn": 4.24}}, "structure": {"cell": {"a": 6.037, "b": 12.107, "c": 8.774}, "sites": [["Mn", "4a", 0, 0, 0], ["Mn", "4e", 0, 0.25, 0.0316], ["Mn", "8g", 0.25, 0.6285, 0.25], ["Ge", "8h", 0, 0.1192, 0.3836], ["O", "4e", 0, 0.25, 0.2801], ["O", "4e", 0, 0.25, 0.786], ["O", "8h", 0, 0.0084, 0.2537], ["O", "16j", 0.2415, 0.1233, 0.4959]], "relaxed_in": "r²SCAN+U (U = 1.7 eV on Mn)", "starting_structure": "a measured one from the Crystallography Open Database"}, "ground_state": {"method": "r²SCAN+U", "program": "dft", "energy_above_hull_meV_per_atom": 0, "band_gap_eV": 1.06, "magnetic_order": "ferrimagnetic"}, "notes_on_the_results": {"notes": ["The valence top is in the spin of the positive moments, and the conduction bottom in the other.", "The remaining notes are on the crystal's structure and ground state.", "Its opposed Mn moments are equal, as in an antiferromagnet, and it counts as ferrimagnetic only because no symmetry relates their sites.", "In rougher runs, whose k-points may differ, another magnetic order has nearly the lowest one's energy, and a gap in r²SCAN+U that is about 0.5 eV wider.", "In its magnetic order, a distortion shifts atoms by up to 0.02 Å, which is averaged out in the structure that is given."]}, "run_times": {"this_property": ["HSE06 single point (28 atoms, 32 k-points, spin-polarised): 78 s on 16 vCPUs (AMD EPYC)."]}}